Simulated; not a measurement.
{"formula": "LaPt4Al6", "space_group": "P-6m2", "property": "optical response and colour of a metal", "method": {"name": "r²SCAN", "program": "dft", "known_error": "In our tests on 21 metals, its reflectance near 633 nm missed the measured one by 4 percentage points in the median, but by 19 to 28 in copper, TiN and AuAl₂, and in an earlier test by 38 in VN."}, "notes": ["The spectrum is that of independent particles, without local fields or spin–orbit coupling. The free electrons' damping isn't calculated, but taken as 0.1 eV. The transitions between bands are smeared by 0.1 eV, and their lifetimes, which would smooth peaks and dips, are left out.", "A reflectance is a flat surface's at normal incidence, and the colour is that of its mirror reflection in daylight. They and ε are means over polarisations. The film is free-standing and has that mean ε, and the sunlight is AM1.5G. The sphere is far smaller than the wavelength, and a value for a range is a mean over photon energy.", "r²SCAN misplaces the f levels of La, so the transitions from or to them are unreliable.", "The lowest plasmon is taken as the first energy at which ε₁ rises through zero with an ε₂ under 2, or under 5 if that zero is sharp. The strongest peak of energy loss can lie far higher. Over 8 eV ε₁ often grazes zero, so the plasmon can be many eV wide, and another zero could have counted. Its energy hasn't been tested against measurement."], "structure": {"cell": {"a": 7.289, "c": 4.072}, "sites": [["La", "1a", 0, 0, 0], ["Pt", "1c", "1/3", "2/3", 0], ["Pt", "3k", 0.7983, 0.2017, 0.5], ["Al", "3j", 0.5334, 0.4666, 0], ["Al", "3k", 0.2022, 0.7978, 0.5]], "relaxed_in": "r²SCAN", "starting_structure": "a guess, made by putting other elements into another crystal's structure, and relaxing or resizing it with learned potentials"}, "values": {"unscreened_plasma_energy_of_free_electrons_eV": 4.7, "least_unscreened_plasma_energy_over_polarisations_eV": 3.8, "polarisation_of_plasmon_and_onset": "along c", "lowest_plasmon_eV": 16.19, "interband_onset_eV": null, "reflectance_percent": {"450 nm": 47, "550 nm": 54, "633 nm": 58, "650 nm": 59}, "permittivity_at_633_nm": {"ε1": -4.0, "ε2": 14}, "interband_ε2": {"0.5 eV": 76, "0.75 eV": 66, "1 eV": 34, "1.25 eV": 23, "1.5 eV": 17, "2 eV": 13, "3 eV": 11, "5 eV": 9.8}, "plasmonic_quality_−ε1/ε2_at_633_nm": 0.29, "colour_CIELAB": {"L*": 78, "a*": 1, "b*": 7, "C*": 7}, "sunlight_absorbed_by_an_opaque_piece_percent": 38, "daylight_through_a_10_nm_film_percent": 32, "width_of_hyperbolic_range_eV": 0.0, "absorption_of_a_small_sphere_in_water_um2_per_um3": {"400 to 700 nm": 20, "700 to 1350 nm": 5.3}, "mean_interband_ε2_from_800_to_2500_nm": 42}, "ground_state": {"method": "r²SCAN", "program": "dft", "energy_above_hull_meV_per_atom": 12, "magnetic_order": "none"}, "notes_on_the_results": {"notes": ["The free electrons' plasma energy is 4.70 eV (3.8 across c and 6.1 along c). The plasmon is given for light polarised along c, where the crystal conducts best. That polarisation's ε₁ first rises through zero at 2.66 eV, but with an ε₂ of 7.6 that is too damped to count as a plasmon. The lowest zero that is sharp, or has little loss, is the plasmon at 16.19 eV.", "For light polarised along c, the ε₂ of the transitions between bands is already over 1 at 0.3 eV, the lowest energy that is looked at, so no onset is given. A clear window, in which it stays under 1 just above the plasmon, is looked for only where the plasmon lies under 5 eV.", "At 633 nm, by axis, ε is 0.00 + 17i across c and −12 + 9.3i along c. Depending on the polarisation, it reflects 51% across c and 73% along c, a contrast of 23 points by the unrounded values.", "Between 0.5 and 5 eV, a small sphere of it in water absorbs with its most prominent peak at 2.46 eV, where its cross-section for each volume is 25 μm² per μm³ and ε is −3.0 + 6.0i for the polarisation that absorbs most. By 5 eV that cross-section has risen further, to 50. The sphere's plasmon needs ε₁ near −3.5 and a small ε₂.", "From 1.96 eV to 2.65 eV, ε₁ is negative for one polarisation and positive for another, and that is the widest of several such stretches. But to count as hyperbolic it has to be larger in size than ε₂ in both, and no such range is 0.05 eV wide. Within that stretch it comes nearest at 2.20 eV, where ε is 3.1 + 17i across c and −7.6 + 7.1i along c."]}, "run_times": {"this_property": ["r²SCAN single point with independent-particle optics (11 atoms, 396 k-points, 141 bands, k·p interpolation between the k-points): 94 s on 4 vCPUs (AMD EPYC)."]}}